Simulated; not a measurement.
{"series": "Capture at the levels of C_N–Si_N in β-Si₃N₄", "what_changes": "the charge", "about": "These values are gathered from the members' own records, and the series may have further members that aren't given here. A pair of members is compared in the methods that have both. The methods disagree on it if two put it in opposite orders, each by more than any stated margin, and it's otherwise too close to tell if one is within that margin. Signs are counted likewise. A percentage is null where the mean size is within the margin. Agreement between methods doesn't show that they're right.", "quantities": [{"quantity": "the level above the valence band, in eV", "methods_and_checks": ["DFT, in supercells of 120 to 224 sites, with the screened hybrid HSE06, r²SCAN with 1/ε∞ of exact exchange (DD-r²SCAN), the middle-range hybrid HISS and plain r²SCAN. Each has its own band edges and its own curves, along the line between the two charges' minima. A small v is a vacancy. HSE06's levels passed their lab check, missing 55 measured ones, mostly in Si, Ge and GaN, by 0.13 eV on average (10% of the gap), while HISS's and r²SCAN's failed it. HSE06's differences within a host missed by 0.14 eV, nearly their own mean size, its only three in oxides were about 0.4 eV too shallow, and no gate oxide or silicon nitride was checked."], "members": [{"member": "(+3/+2)", "note": "It lies on site 1 of N's 2 kinds (3 Si at a mean 1.73 Å in the crystal) and site 2 of N's 2 kinds (3 Si at a mean 1.74 Å in the crystal). +3 is never the stable charge. It's outside the gap in r²SCAN.", "HSE06": 0.04, "DD-r²SCAN": 0.57, "HISS": 0.42, "r²SCAN": -0.45}, {"member": "(+1/0)", "note": "It lies on site 1 of N's 2 kinds (3 Si at a mean 1.73 Å in the crystal) and site 1 of N's 2 kinds (3 Si at a mean 1.73 Å in the crystal). +1 is never the stable charge.", "HSE06": 0.82, "DD-r²SCAN": 1.36, "HISS": 1.22, "r²SCAN": 0.34}, {"member": "(0/-1)", "note": "It lies on site 1 of N's 2 kinds (3 Si at a mean 1.73 Å in the crystal) and site 1 of N's 2 kinds (3 Si at a mean 1.73 Å in the crystal). -1 is never the stable charge.", "HSE06": 5.48, "DD-r²SCAN": 6.13, "HISS": 6.19, "r²SCAN": 4.81}], "agreement": {"margin": 0.03, "all methods": {"on_each_pair's_order": {"disagree": 0}}, "DD-r²SCAN against HSE06": {"on_each_member's_sign": {"disagree": 0}, "on_each_pair's_order": {"disagree": 0}, "mean_difference": 0.573, "mean_absolute_difference_as_percent_of_the_mean_size": 27.1, "mean_absolute_difference_in_changes_between_members_as_percent_of_their_mean_size": 2.2}, "HISS against HSE06": {"on_each_member's_sign": {"disagree": 0}, "on_each_pair's_order": {"disagree": 0}, "mean_difference": 0.497, "mean_absolute_difference_as_percent_of_the_mean_size": 23.5, "mean_absolute_difference_in_changes_between_members_as_percent_of_their_mean_size": 6.1}, "r²SCAN against HSE06": {"on_each_pair's_order": {"disagree": 0}, "mean_difference": -0.547, "mean_absolute_difference_as_percent_of_the_mean_size": 25.9, "mean_absolute_difference_in_changes_between_members_as_percent_of_their_mean_size": 3.5}}}, {"quantity": "the mean of the two charges' relaxation energies, in eV", "methods_and_checks": ["DFT, in supercells of 120 to 224 sites, with the screened hybrid HSE06, r²SCAN with 1/ε∞ of exact exchange (DD-r²SCAN), the middle-range hybrid HISS and plain r²SCAN. Each has its own band edges and its own curves, along the line between the two charges' minima. A small v is a vacancy. These missed their lab check: 20 in HSE06, mostly in GaN, were too large by 0.17 eV on average (53% of their mean), as an offset and not a factor, though changes within a host were good to 28%."], "members": [{"member": "(+3/+2)", "note": "It lies on site 1 of N's 2 kinds (3 Si at a mean 1.73 Å in the crystal) and site 2 of N's 2 kinds (3 Si at a mean 1.74 Å in the crystal). +3 is never the stable charge. r²SCAN's rests on an extended curve.", "HSE06": 0.82, "DD-r²SCAN": 0.89, "HISS": 0.93, "r²SCAN": 0.74}, {"member": "(+1/0)", "note": "It lies on site 1 of N's 2 kinds (3 Si at a mean 1.73 Å in the crystal) and site 1 of N's 2 kinds (3 Si at a mean 1.73 Å in the crystal). +1 is never the stable charge.", "HSE06": 0.79, "DD-r²SCAN": 0.86, "HISS": 0.91, "r²SCAN": 0.68}, {"member": "(0/-1)", "note": "It lies on site 1 of N's 2 kinds (3 Si at a mean 1.73 Å in the crystal) and site 1 of N's 2 kinds (3 Si at a mean 1.73 Å in the crystal). -1 is never the stable charge. HSE06's and r²SCAN's rest on an extended curve.", "HSE06": 0.77, "DD-r²SCAN": 0.84, "HISS": 0.83, "r²SCAN": 0.75}], "agreement": {"margin": 0.03, "all methods": {"on_each_member's_sign": {"disagree": 0}, "on_each_pair's_order": {"agree": 0}}, "DD-r²SCAN against HSE06": {"on_each_member's_sign": {"disagree": 0}, "on_each_pair's_order": {"disagree": 0}, "mean_difference": 0.07, "mean_absolute_difference_as_percent_of_the_mean_size": 8.8, "mean_absolute_difference_in_changes_between_members_as_percent_of_their_mean_size": 0.0}, "HISS against HSE06": {"on_each_member's_sign": {"disagree": 0}, "on_each_pair's_order": {"disagree": 0}, "mean_difference": 0.0967, "mean_absolute_difference_as_percent_of_the_mean_size": 12.2, "mean_absolute_difference_in_changes_between_members_as_percent_of_their_mean_size": 120.0}, "r²SCAN against HSE06": {"on_each_member's_sign": {"disagree": 0}, "on_each_pair's_order": {"agree": 0, "disagree": 0}, "mean_difference": -0.07, "mean_absolute_difference_as_percent_of_the_mean_size": 8.8, "mean_absolute_difference_in_changes_between_members_as_percent_of_their_mean_size": 180.0}}}, {"quantity": "the classical barrier to capturing a hole, in eV, where the level is in the gap and the curves give one under 2.5", "methods_and_checks": ["DFT, in supercells of 120 to 224 sites, with the screened hybrid HSE06, r²SCAN with 1/ε∞ of exact exchange (DD-r²SCAN), the middle-range hybrid HISS and plain r²SCAN. Each has its own band edges and its own curves, along the line between the two charges' minima. A small v is a vacancy. These missed their lab check: half of 16 in HSE06 were 0.12 to 2.3 eV where the measured activation energy is under 0.09, so a high one doesn't show that the real capture is slow."], "members": [{"member": "(+3/+2)", "note": "It lies on site 1 of N's 2 kinds (3 Si at a mean 1.73 Å in the crystal) and site 2 of N's 2 kinds (3 Si at a mean 1.74 Å in the crystal). +3 is never the stable charge.", "DD-r²SCAN": 0.02, "HISS": 0.07}, {"member": "(+1/0)", "note": "It lies on site 1 of N's 2 kinds (3 Si at a mean 1.73 Å in the crystal) and site 1 of N's 2 kinds (3 Si at a mean 1.73 Å in the crystal). +1 is never the stable charge. HSE06's, DD-r²SCAN's and HISS's rest on an extended curve.", "HSE06": 0.0, "HISS": 0.06, "r²SCAN": 0.04}, {"member": "(0/-1)", "note": "It lies on site 1 of N's 2 kinds (3 Si at a mean 1.73 Å in the crystal) and site 1 of N's 2 kinds (3 Si at a mean 1.73 Å in the crystal). -1 is never the stable charge. HSE06's is over 2.5."}]}]}